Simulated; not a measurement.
{"formula": "ScFe4Al8", "space_group": "I4/mmm", "property": "phonon-limited electrical resistivity", "method": {"name": "Harmonic phonons and their coupling to each spin's electrons by linear response in PBEsol, without spin–orbit coupling, and then the Boltzmann equation with the spins held in the ground state's order, whose result our own script scales to the converged plasma energies", "program": "dft", "known_error": "It leaves out magnons and disorder of the spins, and in our tests it gave 0.24 to 0.79 times the measured resistivities of seven magnets that are ordered at 300 K, and Fe's current a polarisation of 21%, against 77% measured in a film (arXiv:2412.20531)."}, "notes": ["The mesh of phonons stands for a supercell 15 Å wide.", "The resistivity that is given without an axis is the inverse of the conductivity's mean over directions, any mean free path is a mean too, and each plasma energy a root mean square.", "Magnons and disorder of the spins are left out. They add to the resistivity and mix the two spins' currents, the more so the nearer the ordering temperature is, which isn't calculated here.", "A magnet's phonons are interpolated plainly, with no correction from the mesh for the Fermi surface, which can put λ a fifth or more off.", "These numbers are for spins that are held in order, which can itself make directions differ. If the real crystal orders only below 300 K, or not at all, then at 300 K its current isn't polarised, and any disordered moments may scatter more than the phonons do.", "It's in PBEsol since the DFT code's linear response in r²SCAN doesn't take magnets.", "The remaining notes are on the crystal's structure and ground state.", "r²SCAN can give a metal moments that are too large, or that the real one lacks, and can choose the wrong order."], "caution": "Some of these results are doubtful; see the notes after them.", "values": {"resistivity_300K_microohm_cm": 21, "resistivity_by_axis_300K_microohm_cm": {"a": 18, "c": 33}, "current_weighted_mean_free_path_300K_nm": 10, "currents_spin_polarisation_towards_the_majority_percent": 30, "largest_size_of_that_polarisation_along_any_direction_percent": 59, "carriers_by_spin": {"majority": {"plasma_energy_eV": 2.6, "states_at_fermi_level_per_eV_per_atom": 0.2, "electron_phonon_coupling_lambda": 0.21, "transport_electron_phonon_coupling": 0.22}, "minority": {"plasma_energy_eV": 2.2, "states_at_fermi_level_per_eV_per_atom": 0.32, "electron_phonon_coupling_lambda": 0.32, "transport_electron_phonon_coupling": 0.29}}}, "structure": {"cell": {"a": 8.609, "c": 4.97}, "sites": [["Sc", "2a", 0, 0, 0], ["Fe", "8f", 0.25, 0.25, 0.25], ["Al", "8i", 0.3375, 0, 0], ["Al", "8j", 0.2815, 0.5, 0]], "relaxed_in": "r²SCAN", "starting_structure": "a calculated one from the Materials Project"}, "ground_state": {"method": "r²SCAN", "program": "dft", "energy_above_hull_meV_per_atom": 0, "magnetic_order": "ferromagnetic"}, "notes_on_the_results": {"notes": ["The values aren't for the structure given, but for the one to which it relaxes again in PBEsol, where its volume is 2.5% smaller. The moments within its atoms' spheres are 33% below the ground state's, and its net moment is 4.84 μB per formula unit, against the ground state's 6.66.", "The current is shared between the spins by Ziman's formula, as if only phonons scattered, and no collision flipped a spin. Its polarisation is then +30% in the mean over directions, and runs from +22% to +59% with the direction.", "Any mean free path isn't scaled to the converged plasma energies, and its convergence wasn't checked. With an eighth of the points on the mesh for the Fermi surface, the resistivity differs by up to 4%. For a spin that carries much of the current, the density of states on the mesh for the Fermi surface is 3% below the converged one, so λ is probably about as much too low. The phonons' own mesh wasn't refined. The phonons were calculated directly at none of the wavevectors that would double the primitive cell, so an instability there could be missed."]}, "run_times": {"this_property": ["PBEsol single point, 2 runs (13 atoms, spin-polarised): 7 s (45 k-points) and 19 s (500 k-points) on 4 vCPUs (AMD EPYC).", "PBEsol relaxation (13 atoms, 256 k-points, spin-polarised, 6 steps): 10 s on 16 vCPUs (AMD EPYC).", "PBEsol DFPT electron–phonon coupling with its ground state and Boltzmann resistivity (13 atoms, 6×6×6 k-mesh, 3×3×3 q-mesh, 18×18×18 fine k- and q-mesh, spin-polarised): 27 min on 60 vCPUs (AMD EPYC).", "Together these used 27 vCPU-hours."]}}